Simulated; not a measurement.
{"formula": "ScVFe4", "space_group": "F-43m", "property": "relaxed structure and formation energy", "method": {"name": "r²SCAN", "program": "dft", "known_error": "On magnetic metals in our tests, it missed measured formation enthalpies by 0.08 eV per atom and volumes by 2% on average. Its competing phases and elements may have used any of our builds. Put on one zero, their energies agreed within 0.13 meV per atom in nine of ten, but about one magnetic run in fifty ended in another state."}, "notes": ["A learned potential took the relaxation's first steps, and DFT finished it. No distortion of lower symmetry was looked for, except any that an order of spins or orbitals brings, so the crystal may be unstable against one.", "The hull is built from a list of measured and predicted phases of these elements, in the same method. Most of those were relaxed by a learned potential and then loosely by DFT, which in a few left the potential's cell as it was.", "In our tests the cohesive energies of 22 transition metals missed by 0.4 eV per atom on average, and a compound carries its elements' errors in proportion.", "The states at the Fermi level are averaged over about 0.1 eV.", "The formation energy is relative to hcp Sc (ferromagnetic in r²SCAN, unlike the real metal; the moments lower that metal by about 40 meV per Sc atom), bcc V and ferromagnetic bcc Fe.", "Our list of phases has no other structure of this formula, so none was compared.", "r²SCAN puts the magnetic metals Cr, Fe and Co too low in energy beside many of their compounds, so one that has been made can seem unstable, most of all where that element is among its competing phases. In our tests, the formation energies of CoSb, Co₂P, Zr₂Co, HfCo₂, FeGe, FeSi and Cr₃Si lay about 0.1 to 0.2 eV per atom above measured ones, but those of Pt's alloys with Cr or Fe (CrPt₃, FePt, FePt₃ and Fe₃Pt) lay about as far below.", "r²SCAN can give a metal moments that are too large, or that the real one lacks, and can choose the wrong order."], "values": {"formation_energy_eV_per_atom": -0.095, "energy_above_hull_meV_per_atom": 51, "cohesive_energy_eV_per_atom": 4.65, "band_gap_eV": 0.0, "states_at_fermi_level_per_eV_per_atom": 0.71, "unenhanced_sommerfeld_coefficient_mJ_per_K2_per_mol_of_atoms": 1.68, "density_g_per_cm3": 6.41, "volume_Å3_per_atom": 13.78, "magnetic_order": "ferrimagnetic", "kind_of_order_is_decided_in_this_method": true, "net_moment_μB_per_formula_unit": 6.19, "dimensions_of_bonding": 3, "is_polar": false, "nearest_neighbours_Å": {"Fe–Fe": 2.44, "Sc–Fe": 2.87, "V–Fe": 2.87}, "neighbours": {"Sc": "12 Fe at 2.87 Å and 4 V at 2.99 Å", "V": "12 Fe at 2.87 Å and 4 Sc at 2.99 Å", "Fe": "6 Fe (3 at 2.44 and 3 at 2.45 Å), 3 V at 2.87 Å and 3 Sc at 2.87 Å [icosahedron]"}, "lowest_mixture_of_other_formulas": [{"formula": "ScFe2", "space_group": "Fd-3m", "share_of_atoms": 0.5, "formation_energy_eV_per_atom": -0.164, "structure_is_from": "the Materials Project"}, {"formula": "VFe2", "space_group": "I4/mmm", "share_of_atoms": 0.5, "formation_energy_eV_per_atom": -0.127, "structure_is_by_analogy": true}], "energy_above_that_mixture_meV_per_atom": 51}, "structure": {"cell": {"a": 6.915}, "sites": [["Sc", "4a", 0, 0, 0], ["V", "4c", 0.25, 0.25, 0.25], ["Fe", "16e", 0.6248, 0.6248, 0.6248]], "relaxed_in": "r²SCAN", "before_relaxation": {"source": "a calculated one from the Alexandria database", "space_group": "F-43m", "cell": {"a": 6.827}, "sites": [["Sc", "4a", 0, 0, 0], ["V", "4c", 0.25, 0.25, 0.25], ["Fe", "16e", 0.6245, 0.6245, 0.6245]]}}, "run_times": {"relaxation_and_ground_state": ["The learned potential PET-OMat, first guess at the structure, which DFT may not use (6 atoms): 8 s on 4 vCPUs (AMD EPYC).", "r²SCAN single point (6 atoms, 5×5×5 k-mesh, spin-polarised): 14 s on 4 vCPUs (AMD EPYC).", "r²SCAN relaxation (6 atoms, 8×8×8 k-mesh, spin-polarised, 6 steps): 22 s on 4 vCPUs (AMD EPYC).", "r²SCAN relaxation (6 atoms, 8×8×8 k-mesh, spin-polarised, 7 steps): 18 s on 16 vCPUs (AMD EPYC).", "r²SCAN single point, 16 runs: from 5 s (6 atoms, 7×7×7 k-mesh, light settings) to 45 s (6 atoms, 1,152 k-points, spin-polarised) on 4 vCPUs (AMD EPYC), summing to 4.3 min.", "r²SCAN single point (12 atoms, 216 k-points, spin-polarised, light settings): 19 s on 16 vCPUs (AMD EPYC).", "r²SCAN single point with band energies (6 atoms, 10×10×10 k-mesh, bands at 108 k-points, spin-polarised): 23 s on 4 vCPUs (AMD EPYC).", "Together these used 32 vCPU-minutes."]}}